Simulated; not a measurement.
{"fragment": "H2", "formula": "H2", "covered_by": "Pt*, 20 in the cell, or 12.7 a nm²", "face": "PtSi(011)", "about": "Part of a network of reactions for the thermal atomic layer deposition of PtSi on itself. The slab was cut from the crystal at rev-vdW-DF2's lattice (a = 5.657, b = 3.626, c = 5.967 Å), and is 8.2 Å thick, with its lowest 50% of atoms held and Si outermost. In rev-vdW-DF2 it had the lowest surface energy of 37 endings of 9 low-index faces that aren't polar, each in its smallest cell, at chemical potentials midway between those of the film's equilibria with its two neighbouring solids. In rev-vdW-DF2's tests of this slab with Cl, CO and an adatom, a finer k-mesh than the energies' moved an energy of adsorption by up to 0.02 eV (1.4%), and more held layers by 0.11 eV (9.7%), where the percentages are of those energies' mean size.", "method": "Plane-wave PAW DFT in our DFT code. rev-vdW-DF2 made the structures and vibrations, from starts that learned potentials proposed, and r²SCAN+rVV10, optB88-vdW and RPBE are single points on those structures. optB88-vdW is close kin to rev-vdW-DF2, so their agreement shows little. RPBE has no dispersion, so it binds large fragments too weakly, to the slab and to each other. A star marks what is adsorbed. Energies are electronic, with no zero-point energy unless they say so. PET-MAD ran with D3 dispersion. The slab is Pt48Si48, with its lowest 48 atoms held, in a cell of 1.58 nm² by 25 Å, with a dipole correction. Its k-mesh is 2×2 shifted for structures and 2×2 shifted for energies, which are extrapolated from a Gaussian smearing of 0.2 eV. Each energy had a search for lower electronic states. rev-vdW-DF2's also tested for a magnet, and the other methods have spin only where it found one. In a bond or a structure the slab's atoms are marked (s) and the layer's (l), and z is from the slab's highest atom under the layer alone. Atoms count as bonded within 1.22 times the sum of their covalent radii plus 0.1 Å, and hollows of different stacking aren't told apart. Wavenumbers are with the slab held still, so by the reduced mass the stretch of a bond to one of its atoms is too low, by up to about half where that atom is much the lighter. The layer is held still too, so the stretch of a heavy atom's bond to one of its light atoms can be several times too low. The layer serves as the surface. Its atoms stay near their places in the lowest arrangement found in which all touch the slab, and none of the slab's moves by over about 1.8 Å. Each energy is taken against that layer alone. Whatever the equation names is added to the whole layer. Whether such a layer would form, or last at a process's temperature, isn't tested here.", "the_layer_alone_in_rev-vdW-DF2": {"copies_by_their_bonds": {"Pt to 1 Pt and 2 Si": 8, "Pt to 2 Pt and 2 Si": 4, "Pt to 1 Pt and 1 Si": 4, "Pt to 3 Pt and 2 Si": 4}, "contacts_of_bonding_length_between_copies": {"Pt–Pt": 40}, "it_rebuilds_the_face": "It moves atoms of the slab by up to about 1.8 Å."}, "known_errors": ["Against 9 binding energies of H, O and small molecules on Ru, Rh and Ir, derived from measurements, the mean absolute error was 0.33 eV (29% of the mean size) in rev-vdW-DF2, 0.49 (43%) in r²SCAN+rVV10, 0.33 (29%) in optB88-vdW and 0.29 (25%) in RPBE. In rev-vdW-DF2, all of them were too strong. RPBE's error is mostly that of NH₃ and two alkanes, which it binds too weakly or not at all. In rev-vdW-DF2, 7 differences between them of over 0.2 eV (0.61 on average) were 25% off, and 100% had the right sign. So rev-vdW-DF2 missed our pass mark (0.2 eV and 25%, with differences under 50% off and 85% right in sign). Trends between faces are barely tested. No measured case had a halogen, a precursor or a large ligand, or was on Mo or a compound.", "That check is of clean faces. Among spectators only two values were checked, water's binding among O on Ru and CO's barrier to burning among O on Rh (with 0.44 of a layer, against the measured 0.5), and the mean absolute error was 0.18 eV (20% of the mean size) in rev-vdW-DF2, 0.33 (37%) in r²SCAN+rVV10, 0.18 (21%) in optB88-vdW and 0.27 (30%) in RPBE. These are too few for a pass.", "A lower arrangement may exist. A fragment that is no step's reactant has seldom had such a start.", "Of 161 random states and tops on covered faces, a search twice as long from another seed found one lower by over 0.1 eV for 29 (18%), by 1.12 eV at most, and only a higher one for 25. It found one for 1 of the 2 that had none.", "In 14 random cases with no spin in the narrower cells, VASP's r²SCAN+rVV10 gave the saddles' heights over their two ends within 0.008 eV of this program's on average (1.0% of their mean size), and 0.04 eV at worst."], "search": "The learned potential PET-MAD relaxed 40 starts, and then 16 changes to the lowest. The starts brought the free molecule down onto the layer, and as that could bond its centre to the surface, 24 more were docked. Another learned potential relaxed the lowest again, with more starts. DFT relaxed 5 of the proposed structures. The given state is from one that was taken from the path of a step.", "reaction": "H2(g) → H2*", "its_energy_eV": {"covered": {"rev-vdW-DF2": -0.18, "r²SCAN+rVV10": -0.32, "optB88-vdW": -0.05, "RPBE": 0.09, "range": "0.41 eV, 256% of their mean size (0.27 eV without RPBE)", "signs": "differ, but only by RPBE's"}, "clean": {"rev-vdW-DF2": -0.05, "r²SCAN+rVV10": -0.05, "optB88-vdW": -0.07, "RPBE": 0.01}}, "rise_from_the_clean_face_eV": {"rev-vdW-DF2": -0.12, "r²SCAN+rVV10": -0.27, "optB88-vdW": 0.03, "RPBE": 0.09, "range": "0.36 eV, 282% of their mean size (0.30 eV without RPBE)", "signs": "differ, but only by RPBE's"}, "in_rev-vdW-DF2": {"bonded": "H to 1 Pt (×2)", "bonded_on_the_clean_face": "no bond to the slab", "bonds_to_the_slab_Å": {"H1–Pt(l)": [1.74], "H2–Pt(l)": [1.75]}, "own_bonds_Å": {"H1–H2": 0.91}, "bader_charge_e": 0.07, "bader_charges_e": {"H1": 0.04, "H2": 0.03}, "work_function_eV": {"the_layer_alone": 5.42, "with_it": 5.28}, "wavenumbers_cm-1": "299 340 354 696 1560 2506", "structure_Å": "H1 0.00 0.00 1.85; H2 -0.36 -0.83 1.83; Pt(l) -0.18 -0.36 0.16"}, "notes": ["H2* is bound differently on the clean face (no bond to the slab), so the two faces' values are of unlike states."], "doubts": ["Some of these results are doubtful; see the notes after them."], "notes_on_the_results": {"doubts": ["H2* moves distant atoms of the slab or the layer by up to 1.08 Å, so its energy may include a change of the face itself.", "On PET-MAD 10 of 40 starts of H2* broke up, so it may split as it lands. Its state is only the lowest that stayed whole.", "In rev-vdW-DF2 1 of 5 starts of H2* on the clean face didn't stay as they were. The lowest of those left the surface or changed its bonds, 0.01 eV above the given state.", "The layer itself may not last. In rev-vdW-DF2 a structure of it in which one of the slab's atoms left its site lay 0.66 eV lower, and was set aside."]}, "run_times": ["a search for a fragment's layers with the learned potential PET-MAD (128 atoms): 9,086 s on 16 vCPUs (AMD EPYC).", "anneals by molecular dynamics, and relaxations with a learned potential, and not DFT (116 atoms): 107 s on one shared H100.", "relaxations with a learned potential, and not DFT, 2 runs (116 to 118 atoms): 4 s each on one shared H100.", "rev-vdW-DF2 relaxation of a slab in our DFT code, 9 runs (116 to 118 atoms): 292 to 554 s each on 16 vCPUs (AMD EPYC, Intel Xeon).", "rev-vdW-DF2 single point on a slab in our DFT code, with a search for lower electronic states, 5 runs (116 to 118 atoms): 34 to 553 s each on 16 vCPUs (AMD EPYC).", "a search for a fragment's poses with the learned potential PET-MAD (118 atoms): 501 s on 16 vCPUs (Intel Xeon).", "r²SCAN+rVV10 single point on a slab in our DFT code, with a search for lower electronic states, 3 runs (116 to 118 atoms): 280 to 305 s each on 16 vCPUs (AMD EPYC, Intel Xeon).", "optB88-vdW single point on a slab in our DFT code, with a search for lower electronic states, 3 runs (116 to 118 atoms): 67 to 119 s each on 16 vCPUs (AMD EPYC, Intel Xeon).", "RPBE single point on a slab in our DFT code, with a search for lower electronic states, 3 runs (116 to 118 atoms): 34 to 73 s each on 16 vCPUs (AMD EPYC).", "rev-vdW-DF2 force constants of an adsorbate by finite differences in our DFT code (118 atoms): 327 s on 16 vCPUs (Intel Xeon)."]}